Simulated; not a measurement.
{"formula": "Fe3PdP2", "space_group": "Pmc2_1", "property": "electric field gradients and quadrupole couplings", "method": {"name": "r²SCAN", "program": "dft", "known_error": "In our tests on 74 crystals, none a known magnet or with a U, 83 quadrupole couplings lay typically 10% from the measured ones, but small ones can be far off, and in four salts with nearly degenerate d orbitals Fe's Mössbauer splittings were mostly 1.6 to 3 times too large."}, "notes": ["The gradients are for atoms at rest. Vzz is the tensor's principal value of largest size. A site's number counts its element's sites in the structure's order.", "The gradients are those of the magnetic state, whose order, uneven filling of the orbitals or slight distortion can give a site a gradient or an asymmetry that the structure's symmetry forbids. Where it makes a site's atoms differ, the largest is given.", "The remaining notes are on the crystal's structure and ground state.", "r²SCAN puts the magnetic metals Cr, Fe and Co too low in energy beside many of their compounds, so one that has been made can seem unstable, most of all where that element is among its competing phases.", "r²SCAN can give a metal moments that are too large, or that the real one lacks, and can choose the wrong order."], "caution": "Some of these results are doubtful; see the notes after them.", "values": {"sites": {"Fe1": {"Vzz_1e21_V_per_m2": -6.52, "asymmetry": 1.0}, "Fe2": {"Vzz_1e21_V_per_m2": 3.0, "asymmetry": 0.22, "Vzz_axis": "at 90° to its shortest bond (to P)"}, "Fe3": {"Vzz_1e21_V_per_m2": 1.0, "asymmetry": 0.75, "Vzz_axis": "along a"}, "Pd": {"Vzz_1e21_V_per_m2": null}, "P1": {"Vzz_1e21_V_per_m2": 1.38, "asymmetry": 0.11}, "P2": {"Vzz_1e21_V_per_m2": -4.15, "asymmetry": 0.54}}}, "structure": {"cell": {"a": 3.638, "b": 6.557, "c": 5.963}, "sites": [["Fe", "2a", 0, 0.0862, 0], ["Fe", "2a", 0, 0.3124, 0.3792], ["Fe", "2b", 0.5, 0.1827, 0.6686], ["Pd", "2b", 0.5, 0.4122, 0.0499], ["P", "2a", 0, 0.3575, 0.7515], ["P", "2b", 0.5, 0.1188, 0.3057]], "relaxed_in": "r²SCAN", "starting_structure": "a guess, made by putting other elements into another crystal's structure, and relaxing or resizing it with learned potentials"}, "ground_state": {"method": "r²SCAN", "program": "dft", "energy_above_hull_meV_per_atom": 52, "magnetic_order": "antiferromagnetic"}, "notes_on_the_results": {"notes": ["In 10²¹ V/m², Vzz comes out as −3.48 (asymmetry 0.77) at Pd. That isn't given as a value, since it's what is left of large parts that cancel, on which our codes have disagreed.", "By Löwdin's projections, Fe1's d orbitals hold 6.74 electrons, and dxy + dx²−y² − (dxz + dyz)/2 − dz² is −0.23, with z along the axis of Vzz; Fe2's d orbitals hold 6.98 electrons, and dxy + dx²−y² − (dxz + dyz)/2 − dz² is +0.15, with z along the axis of Vzz; Fe3's d orbitals hold 7.17 electrons, and dxy + dx²−y² − (dxz + dyz)/2 − dz² is +0.02, with z along the axis of Vzz. These counts move charge from anions to cations, so they compare only between sites with like neighbours, and to about 0.03 electron. A positive imbalance makes Vzz more positive, but uneven p orbitals, which aren't counted, often outweigh it.", "At P1 and P2, a coarser mesh of k-points may change the gradient by up to a quarter, or by 0.04 × 10²¹ V/m² where it is small.", "Where the asymmetry is near 1, Vzz's sign and axis say little."]}, "run_times": {"this_property": ["r²SCAN single point with electric field gradients, 2 runs (24 atoms, spin-polarised): 65 s (300 k-points) and 2.2 min (672 k-points) on 16 vCPUs (AMD EPYC).", "r²SCAN single point (24 atoms, 300 k-points, spin-polarised): 84 s on 16 vCPUs (AMD EPYC).", "Together these used 74 vCPU-minutes."]}}